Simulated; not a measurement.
{"formula": "La3Cu9In2", "space_group": "Immm", "property": "electric field gradients and quadrupole couplings", "method": {"name": "r²SCAN", "program": "dft", "known_error": "In our tests on 74 crystals, 83 quadrupole couplings of various elements lay typically 10% from the measured ones, and within 25% four times in five, though small ones can be far off."}, "notes": ["The gradients are for atoms at rest. Vzz is the tensor's principal value of largest size. A coupling is the size of eQVzz/h, for the isotope's tabulated quadrupole moment Q (Stone, IAEA, INDC(NDS)-0833, 2021). A site's number counts its element's sites in the structure's order.", "Spin–orbit coupling is left out, which can move the gradients at and beside In. In our tests it moved some heavy elements' by next to nothing, and Bi's in Bi₂Se₃ by over half."], "caution": "Some of these results are doubtful; see the notes after them.", "values": {"sites": {"La1": {"Vzz_1e21_V_per_m2": 1.07, "asymmetry": 0.97, "isotope": "139La", "quadrupole_coupling_size_MHz": 5.34, "highest_NQR_line_MHz": 1.03}, "La2": {"Vzz_1e21_V_per_m2": 5.6, "asymmetry": 0.16, "isotope": "139La", "quadrupole_coupling_size_MHz": 27.9, "highest_NQR_line_MHz": 5.96}, "Cu1": {"Vzz_1e21_V_per_m2": -1.1, "asymmetry": 0.1, "Vzz_axis": "along c", "isotope": "63Cu", "quadrupole_coupling_size_MHz": 5.83, "highest_NQR_line_MHz": 2.92}, "Cu2": {"Vzz_1e21_V_per_m2": 5.27, "asymmetry": 0.05, "Vzz_axis": "at 69° to its shortest bond (to Cu)", "isotope": "63Cu", "quadrupole_coupling_size_MHz": 28.0, "highest_NQR_line_MHz": 14.0}, "Cu3": {"Vzz_1e21_V_per_m2": -3.14, "asymmetry": 0.0, "Vzz_axis": "at 59° to its shortest bond (to Cu)", "isotope": "63Cu", "quadrupole_coupling_size_MHz": 16.7, "highest_NQR_line_MHz": 8.34}, "In": {"Vzz_1e21_V_per_m2": 7.08, "asymmetry": 0.58, "isotope": "115In", "quadrupole_coupling_size_MHz": 132, "highest_NQR_line_MHz": 21.4}}}, "structure": {"cell": {"a": 4.356, "b": 8.742, "c": 13.487}, "sites": [["La", "2a", 0, 0, 0], ["La", "4i", 0, 0, 0.2866], ["Cu", "2d", 0.5, 0, 0.5], ["Cu", "8l", 0, 0.2885, 0.1348], ["Cu", "8l", 0, 0.3528, 0.3331], ["In", "4h", 0, 0.1882, 0.5]], "relaxed_in": "r²SCAN", "starting_structure": "a guess, made by putting other elements into a known structure and scaling its cell"}, "ground_state": {"method": "r²SCAN", "program": "dft", "energy_above_hull_meV_per_atom": 71, "magnetic_order": "none"}, "notes_on_the_results": {"notes": ["By Löwdin's projections, Cu1's d orbitals hold 9.75 electrons, and dxy + dx²−y² − (dxz + dyz)/2 − dz² is −0.02, with z along the axis of Vzz; Cu2's d orbitals hold 9.75 electrons, and dxy + dx²−y² − (dxz + dyz)/2 − dz² is +0.01, with z along the axis of Vzz; Cu3's d orbitals hold 9.73 electrons, and dxy + dx²−y² − (dxz + dyz)/2 − dz² is −0.01, with z along the axis of Vzz. These counts move charge from anions to cations, so they compare only between sites with like neighbours, and to about 0.03 electron. A positive imbalance makes Vzz more positive, but uneven p orbitals, which aren't counted, often outweigh it.", "At La1, La2 and In, a coarser mesh of k-points may change the gradient by up to a quarter, or by 0.04 × 10²¹ V/m² where it is small.", "Where the asymmetry is near 1, Vzz's sign and axis say little."]}, "run_times": {"this_property": ["r²SCAN single point with electric field gradients, 2 runs (14 atoms): 35 s (400 k-points) and 44 s (768 k-points) on 16 vCPUs (Intel Xeon).", "r²SCAN single point (14 atoms, 400 k-points): 36 s on 16 vCPUs (Intel Xeon).", "Together these used 31 vCPU-minutes."]}}